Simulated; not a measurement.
{"formula": "Ag2MgSiTe4", "space_group": "I-42m", "property": "point defect", "of": {"defect": "F on Te's site"}, "method": {"name": "HSE06 supercell at one k-point, with the atoms held where r²SCAN+rVV10 left them after a search in PBEsol, and corrected for its size", "program": "VASP 6.6.1, with our DFT code for the band gap and the permittivities, and pydefect 0.10.1 for the correction"}, "notes": ["Charges from +1 to −1 were calculated, in a supercell of 48 atoms whose images lie 11.7 Å apart. There, at one mean-value k-point, away from Γ, VASP relaxed twelve defect structures with PBEsol, and then, with r²SCAN+rVV10, the best at each charge that the defect held. A relaxation stops, often at its first step in the second functional, once it is predicted to gain under 4 meV more in the first or 8 meV in the second, and that gain is counted. One that runs out of steps may have up to 50 meV left. The size correction (after Kumagai and Oba) uses a static permittivity of 9.8 to 9.9 by axis.", "Only the nearest neighbours are listed, so longer bonds may be left out.", "The remaining notes are on the crystal's structure and ground state.", "r²SCAN+rVV10 puts Cu's and Ag's filled d levels too high, so such a compound's gap is typically 0.6 to 1.1 eV too narrow, and can close.", "With spin–orbit coupling a gap in r²SCAN+rVV10 is usually too narrow, so it needn't be nearer the real one than the gap without."], "structure": {"cell": {"a": 6.27, "c": 12.535}, "sites": [["Ag", "4d", 0, 0.5, 0.25], ["Mg", "2a", 0, 0, 0], ["Si", "2b", 0, 0, 0.5], ["Te", "8i", 0.2297, 0.2297, 0.3799]], "relaxed_in": "r²SCAN+rVV10", "starting_structure": "a calculated one, made by putting other elements into a structure from the Materials Project or the Crystallography Open Database and relaxing it with the learned potential PET-OMat"}, "values": {"host_band_gap_eV": 1.42, "stable_charges": [1, -1], "transition_levels": [{"charges": "+1/-1", "above_valence_band_eV": 0.87, "below_conduction_band_eV": 0.55}]}, "ground_state": {"method": "r²SCAN+rVV10", "program": "our DFT code", "energy_above_hull_meV_per_atom": 30, "magnetic_order": "none"}, "notes_on_the_results": {"notes": ["VASP then ran HSE06 on three of the defect's structures and on the perfect cell, with the atoms held. Those are the states that were stable in r²SCAN or might become so, and the hybrid hasn't tested any other charge. The valence-band top is the perfect cell's highest level, moved by r²SCAN's step from its k-point to the true top, and the gap of 1.4 eV is HSE06's by our DFT code. These values leave out spin–orbit coupling, which narrows the ground state's gap by 0.18 eV.", "As the Fermi level rises through the gap, the defect's charge goes from +1 to −1. (+1/−1) lies 0.87 eV above the valence-band top and 0.55 eV below the conduction-band bottom. It takes more than one electron at once (negative U), and there the charge 0 lies 0.52 eV higher by a hydrogen-like estimate.", "Counting from the valence-band top, the study from r²SCAN+rVV10's energies, in the same gap, has (+1/−1) at 0.63 eV.", "At a charge of +1, it has 1 Si at 1.62 Å, where Te had 1 Si at 2.53 Å, 2 Ag at 2.76 Å and 1 Mg at 2.83 Å (of which 2 Ag are now 3.93 to 3.98 Å away and 1 Mg is now 5.11 Å away), and lies 1.1 Å off the site, and one Mg atom has moved 1.8 Å away from the defect's site. At a charge of −1, it has 1 Mg at 1.82 Å and 2 Ag at 2.51 to 2.63 Å, where Te had 1 Si at 2.53 Å, 2 Ag at 2.76 Å and 1 Mg at 2.83 Å (of which 1 Si is now 3.59 Å away), and lies 1.3 Å off the site, and one Ag atom has moved 1.6 Å towards the defect's site."], "on_the_method": {"known_error": "Twenty donors' levels were 0.13 eV from measured ones on average, but the eight deeper than 0.1 eV were 0.3 off and the worst 1.2."}}, "run_times": {"this_property": ["Our DFT code, r²SCAN single point, 2 runs (8 atoms): 10 s (36 k-points) and 12 s (147 k-points) on 4 vCPUs (AMD EPYC).", "Our DFT code, r²SCAN single point with band energies, 2 runs (8 atoms, 36 k-points): 12 s (bands at 17 k-points) and 16 s (bands at 39 k-points) on 4 vCPUs (AMD EPYC).", "Our DFT code, HSE06 single point with band energies (8 atoms, 75 k-points, bands at 3 k-points): 78 s on 16 vCPUs (AMD EPYC).", "Our DFT code, r²SCAN single point with band energies (8 atoms, 75 k-points, bands at 4 k-points): 12 s on 4 vCPUs (Intel Xeon Platinum 8488C).", "Our DFT code, r²SCAN DFPT Γ-point phonons, permittivity and Born charges with their ground state (8 atoms, 5×5×5 k-mesh, 7×7×7 k-mesh for the density and further k-points of its own for the field's response): 4.6 min on 4 vCPUs (Intel Xeon 6975P-C).", "pydefect, finite-size charge corrections, 12 runs: 2 to 3 s each on 4 vCPUs (AMD EPYC), summing to 32 s.", "Its runs, timed or not, include those on the perfect crystal, and the semilocal search for the defect's structures."]}}